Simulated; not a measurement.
{"formula": "PdPt3Sb2", "space_group": "C2/m", "property": "optical response and colour of a metal", "method": {"name": "r²SCAN", "program": "dft", "known_error": "In our tests on 21 metals, its reflectance near 633 nm missed the measured one by 4 percentage points in the median, but by 19 to 28 in copper, TiN and AuAl₂, and in an earlier test by 38 in VN."}, "notes": ["The spectrum is that of independent particles, without local fields or spin–orbit coupling. The free electrons' damping isn't calculated, but taken as 0.1 eV. The transitions between bands are smeared by 0.1 eV, and their lifetimes, which would smooth peaks and dips, are left out.", "A reflectance is a flat surface's at normal incidence, and the colour is that of its mirror reflection in daylight. They and ε are means over polarisations. The film is free-standing and has that mean ε, and the sunlight is AM1.5G. The sphere is far smaller than the wavelength, and a value for a range is a mean over photon energy.", "The lowest plasmon is taken as the first energy at which ε₁ rises through zero with an ε₂ under 2, or under 5 if that zero is sharp. The strongest peak of energy loss can lie far higher. Over 8 eV ε₁ often grazes zero, so the plasmon can be many eV wide, and another zero could have counted. Its energy hasn't been tested against measurement."], "structure": {"cell": {"a": 15.998, "b": 4.079, "c": 6.751, "beta": 97.62}, "sites": [["Pd", "4i", 0.1432, 0, 0.246], ["Pt", "4i", 0.0595, 0, 0.6653], ["Pt", "4i", 0.3289, 0, 0.4663], ["Pt", "4i", 0.3675, 0, 0.0478], ["Sb", "4i", 0.2279, 0, 0.7756], ["Sb", "4i", 0.468, 0, 0.7554]], "relaxed_in": "r²SCAN", "starting_structure": "a calculated one from the Alexandria database"}, "values": {"unscreened_plasma_energy_of_free_electrons_eV": 3.66, "least_unscreened_plasma_energy_over_polarisations_eV": 2.75, "polarisation_of_plasmon_and_onset": "in the direction in which the crystal conducts best", "lowest_plasmon_eV": 14.35, "interband_onset_eV": null, "reflectance_percent": {"450 nm": 51, "550 nm": 55, "633 nm": 60, "650 nm": 60}, "permittivity_at_633_nm": {"ε1": -5.3, "ε2": 21}, "interband_ε2": {"0.5 eV": 94, "0.75 eV": 59, "1 eV": 41, "1.25 eV": 34, "1.5 eV": 29, "2 eV": 20, "3 eV": 13, "5 eV": 9.0}, "plasmonic_quality_−ε1/ε2_at_633_nm": 0.26, "colour_CIELAB": {"L*": 79, "a*": 2, "b*": 5, "C*": 5}, "sunlight_absorbed_by_an_opaque_piece_percent": 39, "daylight_through_a_10_nm_film_percent": 25, "width_of_hyperbolic_range_eV": 0.0, "absorption_of_a_small_sphere_in_water_um2_per_um3": {"400 to 700 nm": 16, "700 to 1350 nm": 4.4}, "mean_interband_ε2_from_800_to_2500_nm": 48}, "ground_state": {"method": "r²SCAN", "program": "dft", "energy_above_hull_meV_per_atom": 94, "magnetic_order": "none"}, "notes_on_the_results": {"notes": ["The free electrons' plasma energy is 3.66 eV (4.6 along a, 3.4 along b and 2.8 perpendicular to the ab plane). The plasmon is given for light polarised in the direction in which the crystal conducts best. With the transitions between bands, the lowest plasmon lies at 14.35 eV, where that polarisation's ε₁ rises through zero and ε₂, with the free electrons' part, is 1.7.", "For light polarised in the direction in which the crystal conducts best, the ε₂ of the transitions between bands is already over 1 at 0.3 eV, the lowest energy that is looked at, so no onset is given. A clear window, in which it stays under 1 just above the plasmon, is looked for only where the plasmon lies under 5 eV.", "At 633 nm, depending on the polarisation, the reflectance runs from 55 to 64%, a contrast of 9 points.", "The absorption of a small sphere of it in water has no strong, clear peak between 0.5 and 5 eV, but rises to 50 μm² per μm³ by 5 eV. The sphere's plasmon needs ε₁ near −3.5 and a small ε₂.", "From 4.03 eV to 6.19 eV, ε₁ is negative for one polarisation and positive for another, and that is the widest of several such stretches. But to count as hyperbolic it has to be larger in size than ε₂ in both, and no such range is 0.05 eV wide. Within that stretch it comes nearest at 5.43 eV, where ε is −1.1 + 8.9i nearly perpendicular to the bc plane and 1.1 + 8.7i at 3° from c."]}, "run_times": {"this_property": ["r²SCAN single point with independent-particle optics (12 atoms, 288 k-points, 144-point k-mesh for the optics, 208 bands, k·p interpolation between the k-points): 72 s on 16 vCPUs (Intel Xeon)."]}}